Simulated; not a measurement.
{"formula": "CsIrP4O12", "space_group": "P2_1", "property": "relaxed structure and formation energy", "method": {"name": "r²SCAN", "program": "dft", "known_error": "On oxides and halides in our tests, it missed measured formation enthalpies by 0.07 eV per atom and volumes by 1% on average. Its competing phases and elements may have used any of our builds. Put on one zero, their energies agreed within 0.13 meV per atom in nine of ten, but about one magnetic run in fifty ended in another state."}, "notes": ["A learned potential took the relaxation's first steps, and DFT finished it. No distortion of lower symmetry was looked for, except any that an order of spins or orbitals brings, so the crystal may be unstable against one.", "The values with spin–orbit coupling rest on a further run, with no atom moved. All the others leave it out.", "The hull is built from a list of measured and predicted phases of these elements, in the same method. Most of those were relaxed by a learned potential and then loosely by DFT, which in a few left the potential's cell as it was.", "In our tests the cohesive energies of 22 transition metals missed by 0.4 eV per atom on average, and a compound carries its elements' errors in proportion.", "A label such as P1 counts that element's sites, in the structure's order.", "The formation energy is relative to bcc Cs, fcc Ir, black P (measured enthalpies usually start from red P or else from white P, which lies higher) and O₂ molecules.", "Our list of phases has no other structure of this formula, so none was compared.", "In our tests on compounds of Rh, Ir, Pd, Pt or Au with oxygen or a halogen, the gap in r²SCAN was typically 30 to 50% narrower than HSE06's, which may itself be too wide.", "With spin–orbit coupling a gap in r²SCAN is usually too narrow, so it needn't be nearer the real one than the gap without."], "values": {"formation_energy_eV_per_atom": -2.091, "energy_above_hull_meV_per_atom": 0, "cohesive_energy_eV_per_atom": 5.17, "band_gap_eV": 2.95, "gap_is_direct": false, "least_direct_gap_eV": 2.98, "density_g_per_cm3": 4.12, "volume_Å3_per_atom": 14.36, "magnetic_order": "none", "formation_energy_with_spin_orbit_eV_per_atom": -2.096, "band_gap_with_spin_orbit_eV": 2.75, "least_direct_gap_with_spin_orbit_eV": 2.75, "dimensions_of_bonding": 3, "is_polar": true, "nearest_neighbours_Å": {"P–O": 1.46, "Ir–O": 2.03, "Cs–O": 2.96}, "neighbours": {"Cs": "12 O at 2.96 to 3.83 Å [1 more O at 3.96 Å]", "Ir": "6 O (1 at 2.03, 4 at 2.05 and 1 at 2.06 Å) [IrO₆ octahedron, angles 85 to 95°]", "P1, P2, P3 and P4": "4 O at 1.46 to 1.65 Å", "O1, O5, O6 and O7": "1 P at 1.50 to 1.51 Å, 1 Ir at 2.03 to 2.06 Å (P–O–Ir 125 to 134°) and 1 Cs at 3.32 to 3.70 Å", "O2 and O4": "1 P at 1.50 to 1.52 Å, 1 Ir at 2.05 Å (P–O–Ir 122 to 124°) and 1 Cs at 3.18 to 3.23 Å", "O3": "1 P at 1.46 Å and 1 Cs at 2.96 Å", "O8": "1 P at 1.46 Å and 2 Cs at 3.05 and 3.26 Å", "O9, O10 and O12": "2 P at 1.57 to 1.63 Å (132 to 148° apart) and 1 Cs at 3.59 to 3.83 Å", "O11": "2 P at 1.57 and 1.65 Å (126° apart)"}, "shortest_distances_of_other_pairs_Å": {"Cs–P": 3.95}, "lowest_mixture_of_other_formulas": [{"formula": "IrP3O9", "space_group": "P-1", "share_of_atoms": 0.722, "formation_energy_eV_per_atom": -1.942, "structure_is_from": "the Materials Project"}, {"formula": "CsPO3", "space_group": "P2_1/c", "share_of_atoms": 0.278, "formation_energy_eV_per_atom": -2.452, "structure_is_from": "the Materials Project"}], "energy_above_that_mixture_meV_per_atom": -8}, "structure": {"cell": {"a": 5.157, "b": 13.386, "c": 7.628, "beta": 101.01}, "sites": [["Cs", "2a", 0.0919, -0.0055, 0.3361], ["Ir", "2a", -0.0031, 0.2294, 0.9889], ["P", "2a", 0.2866, 0.3135, 0.3561], ["P", "2a", 0.3729, 0.6779, 0.3994], ["P", "2a", 0.4756, 0.8654, 0.943], ["P", "2a", 0.4707, 0.0931, 0.9279], ["O", "2a", 0.1299, 0.7206, 0.2822], ["O", "2a", 0.1345, 0.2266, 0.2588], ["O", "2a", 0.1569, 0.4084, 0.3797], ["O", "2a", 0.2011, 0.0989, 0.9748], ["O", "2a", 0.2093, 0.8598, 0.9947], ["O", "2a", 0.3045, 0.3129, 0.9327], ["O", "2a", 0.3132, 0.6501, 0.9546], ["O", "2a", 0.3519, 0.6159, 0.5538], ["O", "2a", 0.4368, 0.273, 0.5443], ["O", "2a", 0.4408, 0.4797, 0.0515], ["O", "2a", 0.4611, 0.8334, 0.7431], ["O", "2a", 0.4536, 0.1177, 0.7243]], "relaxed_in": "r²SCAN", "before_relaxation": {"source": "a guess, made by putting other elements into another crystal's structure, and relaxing or resizing it with learned potentials", "space_group": "P2_1", "cell": {"a": 5.248, "b": 13.583, "c": 7.529, "beta": 101.31}, "sites": [["Cs", "2a", 0.098, 0, 0.3339], ["Ir", "2a", 0.0005, 0.2296, 0.9884], ["P", "2a", 0.2931, 0.3149, 0.3631], ["P", "2a", 0.369, 0.6761, 0.4037], ["P", "2a", 0.4759, 0.8662, 0.9412], ["P", "2a", 0.4781, 0.093, 0.9265], ["O", "2a", 0.1268, 0.7153, 0.284], ["O", "2a", 0.1431, 0.2309, 0.26], ["O", "2a", 0.1641, 0.407, 0.3961], ["O", "2a", 0.2152, 0.1042, 0.9744], ["O", "2a", 0.2161, 0.856, 0.9943], ["O", "2a", 0.3012, 0.3148, 0.9383], ["O", "2a", 0.3014, 0.6479, 0.9604], ["O", "2a", 0.3526, 0.6186, 0.5654], ["O", "2a", 0.4465, 0.2712, 0.5499], ["O", "2a", 0.4474, 0.4799, 0.0451], ["O", "2a", 0.4608, 0.8394, 0.7364], ["O", "2a", 0.4629, 0.1124, 0.718]]}}, "notes_on_the_results": {"notes": ["Through its 6 O, Ir shares corners with 6 P. Through their 4 O, P1 and P2 each share corners with 1 Ir and 2 P (P–O–P 126 to 138°). Through their 4 O, P3 and P4 each share corners with 2 Ir and 2 P (P–O–P 126 to 148°). That count leaves out Cs.", "The relaxed crystal is itself among the listed phases, one built by analogy with a form of CsMnP₄O₁₂.", "No moments survive from a start with parallel spins.", "The band gap is indirect, from a point near k = (0.12, 0.08, −0.15) to the zone-boundary point k = (0.5, 0, 0). The least direct gap lies at the zone-boundary point k = (0.5, 0, −0.5). Here k is in the reciprocal axes of the conventional cell."]}, "run_times": {"relaxation_and_ground_state": ["The learned potential PET-MAD, first guess at the structure, which DFT may not use (36 atoms): 23 s on 4 vCPUs (AMD EPYC).", "r²SCAN single point, 2 runs (36 atoms): 19 s (24 k-points, spin-polarised) and 41 s (80 k-points) on 16 vCPUs (Intel Xeon).", "r²SCAN single point (36 atoms, 12 k-points): 39 s on 4 vCPUs (Intel Xeon).", "r²SCAN relaxation (36 atoms, 24 k-points, 9 steps): 14 s on 16 vCPUs (AMD EPYC).", "r²SCAN single point with band energies, 2 runs (36 atoms, 24 k-points): 37 s (bands at 32 k-points) and 55 s (bands at 57 k-points) on 16 vCPUs (Intel Xeon).", "r²SCAN+SOC single point with band energies, 2 runs (36 atoms, 12 k-points): 59 s (with a search for the band edges over many further k-points) and 70 s (bands at 13 k-points) on 16 vCPUs (Intel Xeon).", "Together these used 83 vCPU-minutes."]}}